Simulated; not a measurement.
{"formula": "K4OsO4", "space_group": "I4/m", "property": "band gap", "method": {"name": "HSE06, without phonons or spin–orbit coupling", "program": "dft", "known_error": "In our one test on a magnet of a 4d or 5d metal HSE06's gap was about 2 eV wider than the measured one, and in 44 magnetic insulators of 3d metals it missed by 0.7 eV on average."}, "notes": ["Whether the gap is direct is judged in the zone of the magnetic cell, which is twice as large as the crystal's primitive cell and folds its bands.", "Spin–orbit coupling, which is left out, may change this gap.", "An atomic sphere holds only a third to three quarters of a 4d or 5d ion's spin.", "The remaining notes are on the crystal's structure and ground state.", "The magnetic orders were compared without spin–orbit coupling, which is strong on Os, and can change which is lowest.", "r²SCAN can choose the wrong magnetic order, or give one to a crystal that really has none."], "structure": {"cell": {"a": 7.76, "c": 5.413}, "sites": [["K", "8h", 0.2062, 0.4105, 0], ["Os", "2a", 0, 0, 0], ["O", "8h", 0.0745, 0.767, 0]], "relaxed_in": "r²SCAN", "starting_structure": "a guess, made by putting other elements into another crystal's structure, and relaxing or resizing it with learned potentials"}, "values": {"band_gap_eV": 2.31, "gap_type": "indirect, but nearly direct", "least_direct_gap_eV": 2.32, "band_gap_with_spin_orbit_eV": null, "sizes_of_the_largest_moments_within_atomic_spheres_μB": {"Os": 0.85, "O": 0.14}}, "ground_state": {"method": "r²SCAN", "program": "dft", "energy_above_hull_meV_per_atom": 0, "band_gap_eV": 1.07, "band_gap_with_spin_orbit_eV": 0.9, "magnetic_order": "antiferromagnetic"}, "notes_on_the_results": {"notes": ["HSE06 with spin–orbit coupling isn't set up here for magnets. The change that the coupling makes in r²SCAN would leave a gap of 2.14 eV, but what it does to this partly filled shell there needn't hold in HSE06."]}, "run_times": {"this_property": ["HSE06 single point with band energies (18 atoms, 32 k-points, bands at 7 k-points, spin-polarised): 89 s on 16 vCPUs (Intel Xeon)."]}}